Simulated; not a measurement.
{"formula": "SrWO4", "space_group": "I4_1/a", "property": "relaxed structure and ground state", "method": {"name": "r²SCAN", "program": "dft", "spin_orbit_shift_from": {"band gap": "r²SCAN+SOC", "formation energy": "r²SCAN+SOC"}, "in_general": "The crystal is relaxed with density functional theory in a plane-wave PAW code, using r²SCAN, a meta-GGA functional, with spin. DFT starts from a learned potential's guess (PET-MAD or PET-OMat) where that lies near the starting structure, and from the starting structure too where the guess goes far. A few collinear magnetic orders are tried wherever a moment survives, and the relaxation keeps the starting symmetry unless such an order lowers it. All this is at 0 K, for perfectly ordered crystals, without zero-point energy, spin–orbit coupling, a Hubbard U or long-range dispersion forces."}, "values": {"volume_Å3_per_atom": 14.66, "density_g_per_cm3": 6.33, "formation_energy_eV_per_atom": -2.89, "cohesive_energy_eV_per_atom": 6.41, "band_gap_eV": 4.97, "least_direct_gap_eV": 4.97, "formation_energy_with_spin_orbit_eV_per_atom": -2.881, "band_gap_with_spin_orbit_eV": 4.92, "magnetic_order": "none"}, "structure": {"origin_choice": 2, "cell": {"a": 5.431, "c": 11.93}, "sites": [["Sr", "4a", 0, 0.25, 0.125], ["W", "4b", 0, 0.25, 0.625], ["O", "16f", 0.1411, 0.015, 0.7076]], "relaxed_in": "r²SCAN", "starting_structure": "a calculated one from the Materials Project", "before_relaxation": {"space_group": "I4_1/a", "origin_choice": 2, "cell": {"a": 5.44, "c": 11.94}, "sites": [["Sr", "4a", 0, 0.25, 0.125], ["W", "4b", 0, 0.25, 0.625], ["O", "16f", 0.1422, 0.0144, 0.708]]}}, "notes_on_the_results": {"notes": ["Relaxed SrWO₄: space group I4_1/a, 12 atoms in the primitive cell, 14.66 Å³ per atom, 6.33 g/cm³", "Neighbours: Sr has 8 O (4 at 2.58 and 4 at 2.62 Å) [SrO₈ triangular dodecahedron]. W has 4 O at 1.79 Å [WO₄ tetrahedron]. O has 1 W at 1.79 Å and 2 Sr at 2.58 and 2.62 Å. The shortest Sr–W distance is 3.84 Å.", "Formation energy: −2.890 eV per atom, from fcc Sr (space group Fm-3m, ferromagnetic in r²SCAN, unlike the real metal; the moments lower it by about 8 meV per atom), bcc W (space group Im-3m) and O₂ molecules.", "Magnetism: no moments survive from a start with parallel spins.", "Band gap (r²SCAN): 4.97 eV, direct, at Γ.", "Band gap in r²SCAN, with spin–orbit coupling: 4.92 eV, against 4.97 eV without it. With it the gap is direct, or nearly so.", "In r²SCAN the coupling raises the formation energy by 0.009 eV per atom, to −2.881."]}, "run_times": {"this_calculation": ["r²SCAN single point, 3 runs (12 atoms): from 3 s (32 k-points) to 6 s (75 k-points, spin-polarised) on 4 vCPUs (AMD EPYC), summing to 14 s.", "r²SCAN relaxation (12 atoms, 75 k-points, 5 steps): 6 s on 4 vCPUs (AMD EPYC).", "r²SCAN single point with band energies, 2 runs (12 atoms, 75 k-points): 6 s (bands at 3 k-points) and 12 s (bands at 49 k-points) on 4 vCPUs (AMD EPYC).", "r²SCAN+SOC single point with band energies (12 atoms, 32 k-points, bands at 6 k-points): 7 s on 4 vCPUs (AMD EPYC).", "Together these used 3.0 vCPU-minutes."]}}